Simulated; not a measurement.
{"formula": "Cs3Sm2TbS6", "space_group": "C2/m", "property": "effective masses", "method": {"name": "r²SCAN+rVV10 without spin–orbit coupling or phonons, as the bare bands' conductivity masses, averaged over each edge's carriers at 300 K", "program": "Our DFT code and BoltzTraP2 26.3.1", "known_error": "We have no test with 4f electrons in the core, and in our tests against HSE06 with spin–orbit coupling, r²SCAN's mean masses were 8% off for the electrons of 12 semiconductors and 13% off for the holes of nine, which were mostly too light."}, "notes": ["A carrier's mass is the harmonic mean over directions.", "The distance to the next band is the least at one k-point, among the states within 0.1 eV of the edge.", "Real 4f levels, which are left out, can lie within the gap, and then take the place of a band edge.", "Coordinates of k are in the reciprocal axes of the conventional cell.", "The remaining notes are on the crystal's structure and ground state.", "Sm and Tb are calculated as trivalent, with their 4f electrons held in the core, so those moments and levels are left out. Their PAW files are pslibrary's, regenerated with an added f projector that was set by agreement with VASP.", "Sm's empty 4f level may really lie below the conduction band, and narrow the gap.", "The gap in r²SCAN+rVV10 is usually too narrow, unless a real 4f level lies inside it."], "structure": {"cell": {"a": 7.139, "b": 12.366, "c": 8.384, "beta": 106.49}, "sites": [["Cs", "2a", 0, 0, 0], ["Cs", "4g", 0, 0.3326, 0], ["Sm", "4h", 0, 0.1666, 0.5], ["Tb", "2d", 0, 0.5, 0.5], ["S", "4i", 0.2328, 0, 0.6857], ["S", "8j", 0.2263, 0.3355, 0.6853]], "relaxed_in": "r²SCAN+rVV10", "starting_structure": "a calculated one from the Alexandria database"}, "values": {"electron_mass_mₑ": 0.49, "electron_masses_by_direction_mₑ": {"along a": 0.45, "along b": 0.45, "normal to the ab plane": 0.58}, "electron_density_of_states_mass_mₑ": 1.2, "effective_density_of_conduction_states_at_300_K_per_cm3": 3.3e+19, "conduction_bottom_at": "zone-boundary point k = (0.5, 0.5, −0.5)", "distance_to_the_next_conduction_band_eV": 0.55, "hole_mass_mₑ": 1.0, "hole_masses_by_direction_mₑ": {"along b": 0.73, "along a": 0.73, "normal to the ab plane": 4.5}, "hole_density_of_states_mass_mₑ": 1.9, "effective_density_of_valence_states_at_300_K_per_cm3": 6.6e+19, "valence_top_at": "Γ", "distance_to_the_next_valence_band_eV": 0.0}, "ground_state": {"method": "r²SCAN+rVV10", "program": "our DFT code", "energy_above_hull_meV_per_atom": 4, "magnetic_order_without_4f_moments": "none"}, "notes_on_the_results": {"notes": ["Two bands meet at the valence top, to within 5 meV."]}, "run_times": {"this_property": ["Our DFT code, r²SCAN+rVV10 single point with band energies, 6 runs (12 atoms, 30 k-points): from 10 s (bands at 55 k-points) to 54 s (bands at 320 k-points) on 16 vCPUs, summing to 2.4 min.", "BoltzTraP2, band interpolation and Boltzmann transport (12 atoms, 7 bands, 627 irreducible k-points): 45 s on 4 vCPUs (AMD EPYC).", "Together these used 41 vCPU-minutes."]}}